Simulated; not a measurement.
{"formula": "CuRhSiS4", "space_group": "Imma", "property": "spin–orbit splittings at the band edges", "method": {"name": "r²SCAN with spin–orbit coupling", "program": "dft", "known_error": "In our tests on 11 semiconductors with no atom heavier than tellurium, r²SCAN's split-off energies were typically 5% under the measured ones (in Carrier and Wei, arXiv:cond-mat/0403409), while its gaps are usually too narrow, and its spin splittings have had only one test against measurement (Sakano et al., arXiv:1205.3005)."}, "notes": ["The bands, and so the gap, were made self-consistent with spin–orbit coupling, with no atom moved.", "The crystal has an inversion, which with time reversal keeps every level twofold, so no band's spins are split.", "Coordinates of k are in the reciprocal axes of the conventional cell.", "The remaining notes are on the crystal's structure and ground state.", "r²SCAN puts Cu's and Ag's filled d levels too high, so such a compound's gap is typically 0.6 to 1.1 eV too narrow, and can close."], "structure": {"cell": {"a": 6.84, "b": 6.992, "c": 9.653}, "sites": [["Cu", "4e", 0, 0.25, 0.6198], ["Rh", "4a", 0, 0, 0], ["Si", "4c", 0.25, 0.25, 0.25], ["S", "8h", 0, 0.0198, 0.2444], ["S", "8i", 0.2308, 0.25, 0.0146]], "relaxed_in": "r²SCAN", "starting_structure": "a guess, made by putting other elements into another crystal's structure, and relaxing or resizing it with learned potentials"}, "values": {"r²SCAN_gap_without_the_coupling_eV": 1.08, "r²SCAN_gap_with_the_coupling_eV": 1.08, "valence_top_at": "near k = (0, 0.14, 0)", "conduction_bottom_at": "near k = (0.46, 0.53, 0)", "valence_spin_splitting_meV": 0, "valence_spin_splitting_coefficient_α_eV_Å": 0, "conduction_spin_splitting_meV": 0, "conduction_spin_splitting_coefficient_α_eV_Å": 0}, "ground_state": {"method": "r²SCAN", "program": "dft", "energy_above_hull_meV_per_atom": 0, "magnetic_order": "none"}, "notes_on_the_results": {"notes": ["Without the coupling, neither edge is a threefold level that lies clear of the other bands, so no split-off energy is given."]}, "run_times": {"this_property": ["r²SCAN+SOC single point with band energies (14 atoms, 48 k-points, with a search for the band edges over many further k-points): 17 s on 16 vCPUs (AMD EPYC)."]}}